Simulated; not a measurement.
{"formula": "Sr2InRhO6", "space_group": "P2_1/c", "property": "effective masses", "method": {"name": "r²SCAN without spin–orbit coupling or phonons, as the bare bands' conductivity masses, averaged over each edge's carriers at 300 K", "program": "The DFT code and BoltzTraP2 26.3.1", "known_error": "We have no test on magnets or on bands as narrow as its electrons' and holes', whose masses depend strongly on the functional, and whose real carriers often hop as small polarons."}, "notes": ["A carrier's mass is the harmonic mean over directions.", "The distance to the next band is the least at one k-point, among the states within 0.1 eV of the edge.", "The masses are averaged over magnetic domains.", "Spin–orbit coupling on its heavy atoms can change the masses markedly.", "The moments are held in their order, which a real crystal may have lost at 300 K. Another order, even of nearly the same energy, can halve or double a heavy mass.", "The remaining notes are on the crystal's structure and ground state.", "r²SCAN can choose the wrong magnetic order, or give one to a crystal that really has none."], "caution": "Some of these results are doubtful; see the notes after them.", "structure": {"cell": {"a": 5.674, "b": 5.7, "c": 9.81, "beta": 124.75}, "sites": [["Sr", "4e", 0.2566, 0.0327, 0.751], ["In", "2a", 0, 0, 0], ["Rh", "2d", 0.5, 0, 0.5], ["O", "4e", 0.1887, 0.0186, 0.2592], ["O", "4e", 0.2673, 0.702, 0.0336], ["O", "4e", 0.3356, 0.2235, 0.0413]], "relaxed_in": "r²SCAN", "starting_structure": "a calculated one from the Alexandria database"}, "values": {"electron_mass_mₑ": 4.5, "electron_masses_by_direction_mₑ": {"at 12° from c": 3.6, "along b": 4.1, "at 12° from the normal to the bc plane": 6.6}, "electron_density_of_states_mass_mₑ": 3.3, "effective_density_of_conduction_states_at_300_K_per_cm3": 1.5e+20, "distance_to_the_next_conduction_band_of_its_spin_eV": 0.01, "hole_mass_mₑ": 8.4, "hole_masses_by_direction_mₑ": {"at 22° from [101]": 6.7, "along b": 7.9, "at 13° from [10−1]": 13}, "hole_density_of_states_mass_mₑ": 9.4, "effective_density_of_valence_states_at_300_K_per_cm3": 7.2e+20, "distance_to_the_next_valence_band_of_its_spin_eV": 0.0}, "ground_state": {"method": "r²SCAN", "program": "dft", "energy_above_hull_meV_per_atom": 0, "magnetic_order": "antiferromagnetic", "kind_of_order_is_decided_in_this_method": false}, "notes_on_the_results": {"notes": ["The gap of these bands, 0.17 eV, is well under HSE06's, 1.47, but HSE06 can overstate the gaps of such compounds, so either may be the nearer.", "The real crystal may be a metal, without these band edges.", "The magnetic cell is twice as large as the crystal's primitive cell. That folds the bands, so the next band can be the same one, brought from another wavevector.", "The remaining notes are on the crystal's structure and ground state.", "The magnetic order is undecided, since the lowest states are too close to rank with confidence.", "Without a U, the gap in r²SCAN of a compound with moments on an open d shell can be several times too narrow.", "The ground state leaves out spin–orbit coupling, which is strong on Rh, and can change or remove the moments, and with them the order and any gap."]}, "run_times": {"this_property": ["r²SCAN single point with band energies, 7 runs (40 atoms, 180 k-points, spin-polarised): from 78 s (bands at 1 k-point) to 3.5 min (bands at 284 k-points) on 16 vCPUs (AMD EPYC), summing to 18 min.", "BoltzTraP2, band interpolation and Boltzmann transport (40 atoms, 16 bands, 573 irreducible k-points): 23 s on 4 vCPUs (Intel Xeon).", "Together these used 4.7 vCPU-hours."]}}